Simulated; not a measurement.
{"formula": "Mg2SiO4", "space_group": "Pnma", "property": "band gap's change with temperature", "method": {"name": "the non-adiabatic theory of Allen, Heine and Cardona, with r²SCAN's electrons and harmonic phonons from displaced atoms in a supercell, and a learned potential's thermal expansion", "program": "VASP 6.6.1, with our DFT code for the Born charges, the electronic permittivity and the expansion's effect on the gap; UPET 0.3.1 for the learned potentials; phonopy 4.13.0 to test the phonons; and our own scripts for the force constants, the longest polar waves, Fröhlich's estimate and the expansion", "known_error": "In our tests on tetrahedral group IV, III–V and II–VI semiconductors, 12 slopes near 300 K were typically 12% off measurement, mostly too gentle, and 15 zero-point shifts 40% off (most against the values in Miglio et al., arXiv:2011.12765), mostly too large in size, but other crystals may err far more: in LiH the method missed nearly all of the gap's measured fall from 0 to 300 K."}, "notes": ["Each shift, and each change of the cell, is from the static crystal, whose atoms are at rest. A band edge's shift is positive upward in energy. The edges' wave vectors are the ground state's, and a real or warm crystal may order its valleys otherwise. Excitons, spin–orbit coupling and the phonons' anharmonicity are left out.", "The thermal expansion is by the quasi-harmonic approximation to first order, in the learned potential PET-OMAD, on a structure that the potential relaxed and DFT didn't. Its strains are put on the cell that is given, and DFT gives their effect on the gap.", "Such potentials' expansions are typically 10 to 20% off measurement, and sometimes far more, and they often err on which axis expands more.", "The phonons were calculated in one supercell, of 112 atoms and with one wave vector for its electrons, and interpolated to a mesh of 8×12×16, with a correction for longer polar waves.", "A broadening of the levels by 20 meV leaves the polar phonons' part of the slope unsure by about 20%, and usually too steep.", "Fröhlich's binding, αħω, is what the field of the polar phonons alone would give a carrier at its band edge, and is only for comparison. Its mass is the square of the mean of √m over directions and over the edge's bands, a polar phonon's energy from the edge.", "The gap at 300 K is the ground state's gap plus the shift, so it has that gap's error.", "The remaining notes are on the crystal's structure and ground state.", "The gap in r²SCAN is typically 20 to 30% too narrow, by our tests."], "caution": "The crystal's structure or ground state is in some doubt; see the notes after the results.", "structure": {"cell": {"a": 10.184, "b": 5.974, "c": 4.752}, "sites": [["Mg", "4a", 0, 0, 0], ["Mg", "4c", 0.2232, 0.25, 0.4913], ["Si", "4c", 0.4062, 0.25, 0.9259], ["O", "4c", 0.0535, 0.25, 0.7221], ["O", "4c", 0.4085, 0.25, 0.2659], ["O", "8d", 0.163, 0.5326, 0.2764]], "relaxed_in": "r²SCAN", "starting_structure": "a measured one from the Crystallography Open Database"}, "values": {"slope_at_300_K_meV_per_K": -0.9, "zero_point_shift_meV": -720, "shift_at_300_K_meV": -847, "change_from_0_to_300_K_meV": -127, "band_gap_at_300_K_in_r²SCAN_eV": 4.81, "by_vibrations_at_a_fixed_lattice": {"slope_at_300_K_meV_per_K": -0.66, "zero_point_shift_meV": -634, "shift_at_300_K_meV": -722}, "by_thermal_expansion": {"slope_at_300_K_meV_per_K": -0.24, "zero_point_shift_meV": -86, "shift_at_300_K_meV": -125}, "valence_edge_at_a_fixed_lattice": {"at": "Γ", "slope_at_300_K_meV_per_K": 0.36, "zero_point_shift_meV": 392, "shift_at_300_K_meV": 439}, "conduction_edge_at_a_fixed_lattice": {"at": "Γ", "slope_at_300_K_meV_per_K": -0.29, "zero_point_shift_meV": -242, "shift_at_300_K_meV": -283}, "frohlich_coupling": {"hole": 4.4, "electron": 1.9}, "frohlich_binding_meV": {"hole": 379, "electron": 158}, "frohlich_mass_m_e": {"hole": 2.5, "electron": 0.43}, "mean_electronic_permittivity": 2.7, "mean_static_permittivity": 6.8, "mean_polar_phonon_meV": 85, "mean_phonon_meV": 58, "rms_displacement_along_one_axis_pm": {"O": {"0 K": 5.2, "300 K": 7.0}, "Mg": {"0 K": 5.0, "300 K": 7.1}, "Si": {"0 K": 4.0, "300 K": 5.8}}, "volume_change_in_a_learned_potential_percent": {"0 K": 1.2, "300 K": 1.74}, "axes_change_at_300_K_in_a_learned_potential_percent": {"a": 0.53, "b": 0.63, "c": 0.57}}, "measured": ["Measured: band gap 8.4 eV (forsterite, single crystal).", "Measured: band gap 8.7 eV (forsterite, 300 K, normal-incidence specular reflectance).", "Measured: optical gap 7.5 eV (forsterite, single crystal, onset of absorption, possibly excitonic, band gap may be higher, optical transmission).", "Measured: static permittivity 6.2 (forsterite, 298 K).", "Measured: static permittivity 6.22."], "ground_state": {"method": "r²SCAN", "program": "our DFT code", "energy_above_hull_meV_per_atom": 0, "band_gap_eV": 5.66, "magnetic_order": "none"}, "notes_on_the_results": {"notes": ["A second learned potential, PET-MAD, gives its own expansion, likewise of a structure that it relaxed, which moves the gap by −77 meV at 0 K and −106 meV at 300 K, with a slope of −0.192 meV/K.", "Halving that mesh moves the shifts at 0 and 300 K by 18 and 18 meV, and the slope by 0.00 meV/K.", "In VASP's runs for the vibrations, the gap between the wave vectors of the ground state's edges is 5.64 eV before any shift.", "The remaining notes are on the crystal's structure and ground state.", "Only estimates put some other structures of this formula higher, so one may still be lower. They rest partly on a stored DFT result in ABINIT's r²SCAN, shifted by a fit to the scale of our DFT code's r²SCAN, and partly on structures that a learned potential relaxed, and DFT didn't."]}, "run_times": {"this_property": ["Our DFT code, r²SCAN single point (28 atoms, 36 k-points): 11 s on 4 vCPUs (AMD EPYC).", "Our DFT code, r²SCAN single point, 7 runs (28 atoms, 140 k-points): 8 to 14 s each on 16 vCPUs (AMD EPYC), summing to 70 s.", "Our DFT code, r²SCAN DFPT permittivity and Born charges with their ground state (28 atoms, 36 k-points, further k-points of its own for the field's response): 21 s on 16 vCPUs (AMD EPYC).", "The learned potential PET-OMAD, relaxation, and quasi-harmonic phonons in supercells (28-atom unit cell): 9.7 min on 4 vCPUs (AMD EPYC).", "Our DFT code, r²SCAN single point with band energies, 7 runs (28 atoms, 36 k-points): from 6 s (bands at 22 k-points) to 11 s (bands at 72 k-points) on 16 vCPUs (AMD EPYC), summing to 60 s.", "The learned potential PET-MAD, relaxation, and quasi-harmonic phonons in supercells (28-atom unit cell): 8.6 min on 4 vCPUs (Intel Xeon)."]}}